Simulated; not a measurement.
{"formula": "Zn2VN3", "space_group": "Cmc2_1", "property": "point defect", "of": {"defect": "Zn on N's site", "site": ["N", "4a", 0, 0.3548, 0.8453]}, "method": {"name": "HSE06 supercell at one k-point, with the atoms held where r²SCAN left them after a search in PBEsol, and corrected for its size", "program": "VASP 6.6.1, with our DFT code for the band gap and the permittivities, and pydefect 0.10.1 for the correction"}, "notes": ["The remaining notes are on the crystal's structure and ground state.", "The gap in r²SCAN is typically 20 to 30% too narrow, by our tests."], "caution": "Some of these results are doubtful; see the notes after them.", "values": {"host_band_gap_eV": 2.35, "stable_charges": [3, 2, 1, 0], "further_charges_may_be_stable": true, "transition_levels": [{"charges": "+3/+2", "above_valence_band_eV": 0.83, "below_conduction_band_eV": 1.52}, {"charges": "+2/+1", "above_valence_band_eV": 1.48, "below_conduction_band_eV": 0.87}, {"charges": "+1/0", "above_valence_band_eV": 1.94, "below_conduction_band_eV": 0.41}]}, "structure": {"cell": {"a": 9.475, "b": 5.555, "c": 5.225}, "sites": [["Zn", "8b", 0.1665, 0.1642, 0], ["V", "4a", 0, 0.337, 0.4885], ["N", "4a", 0, 0.3548, 0.8453], ["N", "8b", 0.1524, 0.1803, 0.3869]], "relaxed_in": "r²SCAN", "starting_structure": "a calculated one from the Materials Project"}, "ground_state": {"method": "r²SCAN", "program": "our DFT code", "energy_above_hull_meV_per_atom": 0, "magnetic_order": "none"}, "notes_on_the_results": {"notes": ["Charges from +3 to −3 were calculated, in a supercell of 72 atoms whose images lie 9.5 Å apart. There, at one mean-value k-point, away from Γ, VASP relaxed 23 defect structures with PBEsol, and then, with r²SCAN, the best at each charge that the defect held. A relaxation stops, often at its first step in the second functional, once it is predicted to gain under 4 meV more in the first or 8 meV in the second, and that gain is counted. One that runs out of steps may have up to 50 meV left. The size correction (after Kumagai and Oba) uses a static permittivity of 14.6 to 17.3 by axis. Of two sites it is on the one that is lowest at a charge of −3, by 0.52 eV in PBEsol. Its other charges were started only there, and on another site its levels may differ.", "VASP then ran HSE06 on five of the defect's structures and on the perfect cell, with the atoms held. Those are the states that were stable in r²SCAN or might become so, and the hybrid hasn't tested any other charge. The valence-band top is the perfect cell's highest level, moved by r²SCAN's step from its k-point to the true top, and the gap of 2.3 eV is HSE06's by our DFT code.", "As the Fermi level rises through the gap, the defect's charge seems to go from +3 to +2, then +1, then 0. (+3/+2) lies 0.83 eV above the valence-band top and 1.52 eV below the conduction-band bottom. (+2/+1) lies 1.48 eV above the valence-band top and 0.87 eV below the conduction-band bottom. (+1/0) lies 1.94 eV above the valence-band top and 0.41 eV below the conduction-band bottom. No negative state was found to be stable in the gap.", "Counting from the valence-band top, the study from r²SCAN's energies, in the same gap, has (+3/+2) at 0.90 eV; (+2/+1) at 1.68 eV; (+1/0) not settled.", "At a charge of 0, with one unpaired electron and 68% of the atoms' spin on one V, it has 2 N at 2.18 to 2.42 Å, 2 V at 2.45 to 2.61 Å and 2 Zn at 2.46 to 2.49 Å, where N had 2 V at 1.87 Å and 2 Zn at 2.06 Å, and lies 0.8 Å off the site, and one V atom has moved 1.2 Å away from the defect's site. At a charge of +1, with two unpaired electrons and 79% of the atoms' spin on three V, it has 2 N at 2.17 to 2.47 Å, 2 Zn at 2.45 to 2.50 Å and 2 V at 2.47 to 2.63 Å, where N had 2 V at 1.87 Å and 2 Zn at 2.06 Å, and lies 0.8 Å off the site, and one V atom has moved 1.2 Å away from the defect's site. At a charge of +2, with one unpaired electron and 72% of the atoms' spin on two V, it has 2 N at 2.16 to 2.46 Å, 2 Zn at 2.47 to 2.54 Å and 1 V at 2.48 Å, where N had 2 V at 1.87 Å and 2 Zn at 2.06 Å (of which 1 V is now 2.68 Å away), and lies 0.9 Å off the site, and one V atom has moved 1.2 Å away from the defect's site. At a charge of +3, it has 4 N at 2.30 to 2.55 Å, 2 Zn at 2.45 Å and 1 V at 2.55 Å, where N had 2 V at 1.87 Å and 2 Zn at 2.06 Å (of which 1 V is now 2.91 Å away), and lies 1.1 Å off the site, and one V atom has moved 1.1 Å away from the defect's site.", "At a charge of 0, HSE06 leaves a force of 1.1 eV/Å, net of any in the perfect cell, on an atom, so that state might gain up to some tenths of an eV by relaxing.", "No charge more positive than +3 was calculated, though it may reach one, so a level may be missing. Each charge's spin was chosen at a k-point that splits degenerate levels, and in PBEsol unless another came close there, so a higher one may be the true one. Only the nearest neighbours are listed, so longer bonds may be left out.", "The study in r²SCAN has these doubts, which the hybrid hasn't tested. A separate search, for the crystal's doping limits, found this defect lower, with a formation energy at the valence-band top of −0.70 eV at a charge of +4, −1.08 eV at +3 and 0.06 eV at +2, though perhaps on another site. So a stable charge or a level may be missing or wrong here."], "on_the_method": {"known_error": "This sort of defect wasn't checked systematically, but donors' levels deeper than 0.1 eV were 0.3 eV from measured ones on average, and anion vacancies' 0.5 eV."}}, "run_times": {"this_property": ["Our DFT code, r²SCAN single point (12 atoms, 72 k-points): 14 s on 4 vCPUs (Intel Xeon).", "Our DFT code, HSE06 single point with band energies (12 atoms, 5×5×5 k-mesh, bands at 5 k-points): 86 s on 16 vCPUs (AMD EPYC).", "Our DFT code, r²SCAN single point with band energies (12 atoms, 126 k-points, bands at 4 k-points): 11 s on 4 vCPUs (Intel Xeon 6975P-C).", "Our DFT code, r²SCAN DFPT Γ-point phonons, permittivity and Born charges with their ground state (12 atoms, 5×5×5 k-mesh, further k-points of its own for the field's response): 2.1 min on 4 vCPUs (Intel Xeon 6975P-C).", "pydefect, finite-size charge corrections, 28 runs: 2 to 3 s each on 4 vCPUs, summing to 63 s.", "Its runs, timed or not, include those on the perfect crystal, and the semilocal search for the defect's structures."]}}